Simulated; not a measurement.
{"formula": "YTa3Se6", "space_group": "P6_322", "property": "relaxed structure and formation energy", "method": {"name": "r²SCAN", "program": "dft", "known_error": "On compounds other than oxides and halides in our tests, it missed measured formation enthalpies by 0.06 eV per atom and volumes by 1.6% on average. Its competing phases and elements may have used any of our builds. Put on one zero, their energies agreed within 0.13 meV per atom in nine of ten, but about one magnetic run in fifty ended in another state."}, "notes": ["A learned potential took the relaxation's first steps, and DFT finished it. No distortion of lower symmetry was looked for, except any that an order of spins or orbitals brings, so the crystal may be unstable against one.", "The values with spin–orbit coupling rest on a further run, with no atom moved. All the others leave it out.", "The hull is built from a list of measured and predicted phases of these elements, in the same method. Most of those were relaxed by a learned potential and then loosely by DFT, which in a few left the potential's cell as it was.", "In our tests the cohesive energies of 22 transition metals missed by 0.4 eV per atom on average, and a compound carries its elements' errors in proportion.", "A label such as Ta1 counts that element's sites, in the structure's order.", "Our list of phases has no other structure of this formula, so none was compared.", "With spin–orbit coupling a gap in r²SCAN is usually too narrow, so it needn't be nearer the real one than the gap without."], "caution": "Some of these results are doubtful; see the notes after them.", "values": {"formation_energy_eV_per_atom": -1.231, "energy_above_hull_meV_per_atom": 0, "cohesive_energy_eV_per_atom": 5.55, "band_gap_eV": 0.55, "gap_is_direct": false, "least_direct_gap_eV": 0.92, "density_g_per_cm3": 8.11, "volume_Å3_per_atom": 22.64, "magnetic_order": "none", "formation_energy_with_spin_orbit_eV_per_atom": -1.224, "band_gap_with_spin_orbit_eV": 0.44, "least_direct_gap_with_spin_orbit_eV": 0.67, "dimensions_of_bonding": 3, "is_polar": false, "nearest_neighbours_Å": {"Ta–Se": 2.59, "Y–Se": 2.82}, "neighbours": {"Y": "6 Se at 2.82 Å [YSe₆ octahedron, angles 78 to 102°]", "Ta1": "6 Se at 2.59 Å and 6 Ta at 3.48 Å [TaSe₆ trigonal prism]", "Ta2": "6 Se (3 at 2.60 and 3 at 2.63 Å) and 6 Ta at 3.48 Å [TaSe₆ trigonal prism]", "Se": "3 Ta (1 at 2.59, 1 at 2.60 and 1 at 2.63 Å) and 1 Y at 2.82 Å"}, "shortest_distances_of_other_pairs_Å": {"Y–Ta": 3.57}, "lowest_mixture_of_other_formulas": [{"formula": "Ta3Se4", "space_group": "P6_3/m", "share_of_atoms": 0.394, "formation_energy_eV_per_atom": -0.84, "structure_is_by_analogy": true}, {"formula": "Ta7Se12", "space_group": "C2/m", "share_of_atoms": 0.356, "formation_energy_eV_per_atom": -0.907, "structure_is_by_analogy": true}, {"formula": "Y2Se3", "space_group": "Fddd", "share_of_atoms": 0.25, "formation_energy_eV_per_atom": -2.198, "structure_is_from": "the Materials Project"}], "energy_above_that_mixture_meV_per_atom": -28}, "structure": {"cell": {"a": 6.035, "c": 14.357}, "sites": [["Y", "2c", "1/3", "2/3", 0.25], ["Ta", "2a", 0, 0, 0], ["Ta", "4f", "1/3", "2/3", 0.0014], ["Se", "12i", 0.0076, 0.334, 0.8843]], "relaxed_in": "r²SCAN", "before_relaxation": {"source": "a guess, made by putting other elements into another crystal's structure, and relaxing or resizing it with learned potentials", "space_group": "P6_322", "cell": {"a": 6.088, "c": 14.264}, "sites": [["Y", "2c", "1/3", "2/3", 0.25], ["Ta", "2a", 0, 0, 0], ["Ta", "4f", "1/3", "2/3", 0.0007], ["Se", "12i", 0.0071, 0.3333, 0.8837]]}}, "notes_on_the_results": {"notes": ["With a gap as narrow as this crystal's, r²SCAN can put the wrong valley lowest, as it does in Ge.", "Through its 6 Se, Y shares faces with 2 Ta, and corners with 12 Ta. Through its 6 Se, Ta1 shares edges with 6 Ta, and corners with 6 Y. Through its 6 Se, Ta2 shares a face with 1 Y, edges with 6 Ta, and corners with 3 Y.", "The formation energy is relative to hcp Y (ferromagnetic in r²SCAN, unlike the real metal; the moments lower that metal by about 40 meV per Y atom), bcc Ta and trigonal Se.", "The relaxed crystal is itself among the listed phases, one built by analogy with a form of Ta₃VSe₆.", "No moments survive from a start with parallel spins.", "The band gap is indirect, from Γ to M. The least direct gap lies at a point near k = (0, 0, 0.38). Here k is in the reciprocal axes of the conventional cell.", "Its band edges weren't searched for again with spin–orbit coupling, so its gap with that may be too wide.", "At its size, the gap in r²SCAN is typically 20 to 40% too narrow, by our tests, and can be under half the real one."]}, "run_times": {"relaxation_and_ground_state": ["The learned potential PET-MAD, first guess at the structure, which DFT may not use (20 atoms): 16 s on 4 vCPUs (AMD EPYC).", "r²SCAN single point, 4 runs (20 atoms): from 23 s (32 k-points) to 68 s (144 k-points) on 4 vCPUs (Intel Xeon), summing to 3.0 min.", "r²SCAN relaxation (20 atoms, 50 k-points, 5 steps): 16 s on 16 vCPUs (AMD EPYC).", "r²SCAN single point with band energies, 3 runs (20 atoms, 75 k-points): from 10 s (bands at 16 k-points) to 21 s (bands at 45 k-points) on 16 vCPUs, summing to 43 s.", "r²SCAN+SOC single point with band energies (20 atoms, 32 k-points, bands at 10 k-points): 30 s on 16 vCPUs (AMD EPYC).", "Together these used 37 vCPU-minutes."]}}